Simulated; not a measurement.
{"formula": "HgRuCl6", "space_group": "C2/m", "property": "magnetic ordering temperature, exchange couplings and magnons", "method": {"name": "r²SCAN+rVV10 fit to collinear orders' energies, with a classical Monte Carlo", "program": "The DFT code and UppASD 6.0.2", "known_error": "On insulators in our tests, it came within a quarter of the measured ordering temperature for 8 of 17, and was mostly too high."}, "notes": ["These values belong to the calculated collinear order, which may well not be the real one, and another order would have others.", "The couplings are from the energies of collinear orders, with the relaxed crystal held. 16 runs were made, in cells of up to 32 atoms. The k-meshes have 24 to 60 points.", "The Curie–Weiss temperature is much rougher than an ordering temperature, and can have the wrong sign where couplings compete.", "A coupling's neighbours are the number of such pairs that an atom of its first site has, on average.", "With the same couplings, quantum spins S would have mean-field and Curie–Weiss temperatures (S + 1)/S times as large as these classical ones.", "The values leave out spin–orbit coupling.", "The remaining notes are on the crystal's structure and ground state.", "Without a U, the gap in r²SCAN+rVV10 of a compound with moments on an open d shell can be several times too narrow.", "The magnetic orders were compared without spin–orbit coupling, which is strong on Ru, and can change which is lowest.", "r²SCAN+rVV10 can choose the wrong magnetic order, or give one to a crystal that really has none."], "caution": "Some of these results are doubtful; see the notes after them.", "structure": {"cell": {"a": 6.457, "b": 10.317, "c": 6.315, "beta": 109.74}, "sites": [["Hg", "2a", 0, 0, 0], ["Ru", "2d", 0, 0.5, 0.5], ["Cl", "4i", 0.276, 0, 0.7112], ["Cl", "8j", 0.2208, 0.3403, 0.7352]], "relaxed_in": "r²SCAN+rVV10", "starting_structure": "a calculated one from the Alexandria database"}, "values": {"neel_temperature_K": 17, "mean_field_temperature_K": 38, "curie_weiss_temperature_K": -35, "model_keeps_the_order": null, "magnon_bandwidth_meV": null, "mean_spins_with_what_they_induce_μB": {"Ru": 2.0}, "chief_couplings": [{"pair": "Ru–Ru", "distance_Å": 6.09, "neighbours": 4, "spins": "half opposed", "J_meV": 0.44}, {"pair": "Ru–Ru", "distance_Å": 6.31, "neighbours": 2, "spins": "opposed", "J_meV": -3.19}, {"pair": "Ru–Ru", "distance_Å": 6.46, "neighbours": 2, "spins": "opposed", "J_meV": -2.12}, {"pair": "Ru–Ru", "distance_Å": 7.35, "neighbours": 2, "spins": "parallel", "J_meV": -0.46}, {"pair": "Ru–Ru", "distance_Å": 7.95, "neighbours": 4, "spins": "half opposed", "J_meV": 0.15}]}, "ground_state": {"method": "r²SCAN+rVV10", "program": "dft", "energy_above_hull_meV_per_atom": 19, "magnetic_order": "antiferromagnetic"}, "notes_on_the_results": {"notes": ["They are fitted to E = −Σ J e·e over pairs of unit vectors, so a positive J favours parallel spins. There are 5 couplings, out to 7.9 Å, which take in those of longer bonds. The fit misses the energies by 0.08 meV per spin, where those energies span 12 meV per spin.", "All of one atom's couplings add up to: Ru +9.70 meV. In such a sum each counts as positive where it favours this order. In the model, parallel spins lie 9.4 meV per spin above this order, with the structure held.", "Cooled in UppASD, the model ends in a spiral or canted state, 0.03 meV per spin below this order. That gain is 0.6% of the cooled state's energy. In that state the Ru–Ru pairs at 6.09 Å that are opposed in this order have a mean cosine of −0.09, and the Ru–Ru pairs at 6.09 Å that are parallel in this order have a mean cosine of +0.17. The gain is under twice what the fit misses its own energies by, so it doesn't show which state is really lower.", "In a classical Monte Carlo (UppASD) the cooled state orders at 17 K, against 38 K in mean field. That state isn't the collinear order that was calculated, but is nearly level with it and has no net moment either, so its temperatures are taken for the crystal's. In one direction its order has next to no stiffness, since its layers or chains are hardly coupled or since couplings cancel, and a lone layer or chain of such spins never quite orders. So the Monte Carlo's figure is only an estimate: the temperature at which the order spreads across the finite sample that was simulated, or across one of its layers. Whether and where the real crystal orders would depend on its anisotropy and on quantum fluctuations, which are left out."]}, "run_times": {"this_property": ["r²SCAN+rVV10 single point, 16 runs (spin-polarised): from 9 s (16 atoms, 48 k-points) to 26 s (32 atoms, 30 k-points) on 16 vCPUs (Intel Xeon), summing to 4.1 min.", "UppASD, classical Heisenberg Monte Carlo temperature scan with the model's ground state and spin waves (2 spins and 14 couplings per cell, supercells of some thousands of spins): 89 s on 16 vCPUs (AMD EPYC).", "Together these used 90 vCPU-minutes."]}}